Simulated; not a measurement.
{"formula": "BiMg2VO6", "space_group": "Cmcm", "property": "pair of antisites", "of": {"defect": "Bi and Mg on each other's sites", "charge": 0}, "method": {"name": "r²SCAN supercell, relaxed in a fixed cell", "program": "dft", "known_error": "It wasn't checked against measurement; in our tests larger cells changed it by up to 0.52 eV, and may change it by more where the two atoms aren't neighbours or leave their sites."}, "notes": ["Two nearby atoms of unlike elements, from among Bi, Mg and V, were exchanged in a supercell of 120 atoms that repeats every 10.9 Å, and all atoms were relaxed in the fixed cell.", "Only the neutral defect was calculated, though in a crystal with a gap a charged one may cost less.", "The values leave out spin–orbit coupling.", "The remaining notes are on the crystal's structure and ground state.", "With spin–orbit coupling a gap in r²SCAN is usually too narrow, so it needn't be nearer the real one than the gap without."], "values": {"energy_to_exchange_two_nearby_atoms_eV": 1.82}, "structure": {"cell": {"a": 7.909, "b": 12.312, "c": 5.448}, "sites": [["Bi", "4c", 0, 0.0921, 0.25], ["Mg", "8g", 0.1918, 0.4114, 0.25], ["V", "4c", 0, 0.6981, 0.25], ["O", "8e", 0.1693, 0, 0], ["O", "8f", 0, 0.3838, 0.0084], ["O", "8g", 0.1744, 0.7761, 0.25]], "relaxed_in": "r²SCAN", "starting_structure": "a calculated one from the Materials Project"}, "ground_state": {"method": "r²SCAN", "program": "dft", "energy_above_hull_meV_per_atom": 6, "magnetic_order": "none"}, "notes_on_the_results": {"notes": ["The cheapest pair is Bi–Mg (3.30 Å), whose exchange takes 1.82 eV.", "The mean distance to the atoms that were nearest to each site goes from 2.22 to 2.10 Å with Mg on Bi's site (4 O, which end at 2.01 to 2.19 Å) and from 2.03 to 2.35 Å with Bi on Mg's site (5 O, which end at 2.17 to 2.62 Å). The distances that shorten by 0.4 Å or more, to under 3.6 Å, are 1 Mg–O from 3.43 to 2.38 Å, 1 Mg–V from 4.16 to 3.52 Å, 1 Bi–O from 3.43 to 2.81 Å, 7 Bi–O from 3.45 to 2.99 Å, 1 Mg–O from 4.16 to 3.15 Å, 1 Bi–O from 4.13 to 3.56 Å and 20 more, which may include new bonds. In all, 3 O move by 0.7 to 0.9 Å.", "The crystal's gap in r²SCAN is 3.73 eV, and the swap leaves no level deep in it, and no free electrons or holes.", "The swap is set against the supercell relaxed without it, which lies 0.02 eV under the undistorted crystal. A learned potential (PET-OMat) finds the crystal itself ready to distort, as DFT does, so DFT started from the undistorted crystal. Other minima weren't looked for, and one may be lower. Also relaxed: Bi–Mg (3.66 Å), 0.11 eV higher; Mg–V (3.58 Å), 2.93 eV higher; Mg–V (3.40 Å), 3.25 eV higher; Mg–V (3.84 Å), 4.95 eV higher; Bi–V (3.75 Å), 4.97 eV higher; Bi–V (4.16 Å), 4.97 eV higher.", "The remaining notes are on the crystal's structure and ground state.", "Without spin–orbit coupling, a wide gap in r²SCAN of an oxide of Bi is typically within about 10% of the measured edge of absorption."]}, "run_times": {"this_property": ["The learned potential PET-OMat, relaxations of a supercell with an antisite pair (120 atoms, 7 defect positions): 2.2 min on 16 vCPUs (Intel Xeon).", "r²SCAN relaxation in a fixed cell, 11 runs (120 atoms, 6 k-points): from 62 s (8 steps) to 3.6 min (spin-polarised, 13 steps) on 16 vCPUs (AMD EPYC), summing to 22 min.", "r²SCAN single point, 15 runs (120 atoms): from 57 s to 1.7 min (both of those: 6 k-points, spin-polarised) on 16 vCPUs (AMD EPYC), summing to 18 min.", "r²SCAN single point, 2 runs (20 atoms): 10 s (36 k-points) and 14 s (96 k-points) on 4 vCPUs (AMD EPYC).", "Together these used 11 vCPU-hours.", "Its runs, timed or not, include those on the perfect crystal."]}}